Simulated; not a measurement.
{"formula": "Gd3Fe4CmO12", "space_group": "Pm", "property": "relaxed structure and formation energy", "method": {"name": "r²SCAN+U (U = 2.5 eV on Fe)", "program": "dft", "known_error": "On oxides and halides with a U in our tests, it missed measured formation enthalpies by 0.03 eV per atom and volumes by 1% on average."}, "notes": ["DFT took every step of the relaxation. No distortion of lower symmetry was looked for, except any that an order of spins or orbitals brings, so the crystal may be unstable against one.", "The values with spin–orbit coupling rest on a further run, with no atom moved and the spins started along c. All the others leave it out. With Pa to Cm we haven't tested the coupling's effect on the formation energy against measurement, and it can differ much between functionals and between programs.", "The hull is built from a list of measured and predicted phases of these elements, in the same method. Most of those were relaxed by a learned potential and then loosely by DFT, which in a few left the potential's cell as it was.", "The energies of the metals with a U, and of O₂, F₂ and Cl₂, each have a shift that is fitted to measured formation enthalpies.", "The density takes Cm's mass number as 247.", "A label such as Gd1 counts that element's sites, in the structure's order.", "Our list of phases has no other structure of this formula, so none was compared.", "Nearly all the compounds of Cm from which the hull is built are copies of like elements' compounds, so a missing competing phase is likelier than usual.", "Curium has no stable isotope, so this crystal is radioactive.", "In our tests on oxides, the gap in r²SCAN with a U missed measured ones by 0.5 eV on average, and was about as often too wide as too narrow.", "With spin–orbit coupling a gap in r²SCAN+U is usually too narrow, so it needn't be nearer the real one than the gap without.", "r²SCAN+U can choose the wrong magnetic order, or give one to a crystal that really has none."], "caution": "Some of these results are doubtful; see the notes after them.", "values": {"formation_energy_eV_per_atom": -2.79, "energy_above_hull_meV_per_atom": 1, "band_gap_eV": 2.56, "gap_is_direct": false, "least_direct_gap_eV": 2.58, "density_g_per_cm3": 8.1, "volume_Å3_per_atom": 11.62, "magnetic_order": "ferrimagnetic", "kind_of_order_is_decided_in_this_method": false, "net_moment_μB_per_formula_unit": 0.0, "formation_energy_with_spin_orbit_eV_per_atom": -2.786, "band_gap_with_spin_orbit_eV": 2.08, "dimensions_of_bonding": 3, "is_polar": true, "nearest_neighbours_Å": {"Fe–O": 2.01, "Gd–O": 2.28, "Cm–O": 2.32}, "neighbours": {"Gd1, Gd2 and Gd3": "8 O at 2.28 to 2.73 Å [1 more O at 3.19 to 3.20 Å]", "Fe1 and Fe2": "6 O at 2.01 to 2.04 Å [FeO₆ octahedron]", "Cm": "8 O at 2.32 to 2.73 Å [1 more O at 3.16 Å]", "O1 and O2": "2 Fe at 2.01 Å (145 to 146° apart) and 2 Gd at 2.28 to 2.35 Å", "O3 and O4": "2 Fe at 2.01 to 2.02 Å (147 to 148° apart), 1 Gd at 2.28 to 2.34 Å and 1 Cm at 2.32 to 2.40 Å", "O5": "2 Fe at 2.01 and 2.03 Å (147° apart), 2 Gd at 2.32 and 2.53 Å and 1 Cm at 2.73 Å", "O6": "2 Fe at 2.02 and 2.04 Å (148° apart) and 3 Gd (1 at 2.33, 1 at 2.52 and 1 at 2.73 Å)", "O7": "2 Fe at 2.01 and 2.04 Å (146° apart), 2 Gd at 2.32 and 2.70 Å and 1 Cm at 2.56 Å", "O8": "2 Fe at 2.01 and 2.03 Å (148° apart), 1 Cm at 2.35 Å and 2 Gd at 2.54 and 2.70 Å"}, "shortest_distances_of_other_pairs_Å": {"Gd–Fe": 3.12, "Fe–Cm": 3.14, "Gd–Cm": 3.76, "Gd–Gd": 3.76, "Fe–Fe": 3.83}, "lowest_mixture_of_other_formulas": [{"formula": "GdFeO3", "space_group": "Pnma", "share_of_atoms": 0.75, "formation_energy_eV_per_atom": -2.815, "structure_is_from": "the Materials Project"}, {"formula": "FeCmO3", "space_group": "Pnma", "share_of_atoms": 0.25, "formation_energy_eV_per_atom": -2.718, "structure_is_by_analogy": true}], "energy_above_that_mixture_meV_per_atom": 1}, "structure": {"cell": {"a": 5.366, "b": 7.704, "c": 5.622, "beta": 89.95}, "sites": [["Gd", "1a", 0, 0, 0], ["Gd", "1a", 0.4674, 0, 0.5018], ["Gd", "1b", 0.5, 0.5, 0.6269], ["Fe", "2c", 0.4835, 0.2486, 0.064], ["Fe", "2c", 0.9832, 0.249, 0.5634], ["Cm", "1b", 0.9675, 0.5, 0.1238], ["O", "1a", 0.5879, 0, 0.0999], ["O", "1a", 0.8801, 0, 0.5979], ["O", "1b", 0.0867, 0.5, 0.5356], ["O", "1b", 0.3877, 0.5, 0.03], ["O", "2c", 0.1811, 0.1951, 0.2635], ["O", "2c", 0.2845, 0.1953, 0.7646], ["O", "2c", 0.679, 0.3023, 0.3667], ["O", "2c", 0.7835, 0.3003, 0.8622]], "relaxed_in": "r²SCAN+U (U = 2.5 eV on Fe)", "before_relaxation": {"source": "a guess, made by putting other elements into another crystal's structure, with its cell estimated from like compounds, by learned potentials and a fit to DFT's volumes", "space_group": "Pm", "cell": {"a": 5.397, "b": 7.756, "c": 5.669, "beta": 90.01}, "sites": [["Gd", "1a", 0, 0, 0], ["Gd", "1a", 0.4673, 0, 0.501], ["Gd", "1b", 0.5007, 0.5, 0.6283], ["Fe", "2c", 0.4836, 0.2493, 0.0642], ["Fe", "2c", 0.9832, 0.2496, 0.5648], ["Cm", "1b", 0.9672, 0.5, 0.1281], ["O", "1a", 0.591, 0, 0.1034], ["O", "1a", 0.8763, 0, 0.6018], ["O", "1b", 0.0904, 0.5, 0.5307], ["O", "1b", 0.3812, 0.5, 0.0277], ["O", "2c", 0.1791, 0.1951, 0.2614], ["O", "2c", 0.2867, 0.1938, 0.7624], ["O", "2c", 0.6796, 0.3054, 0.3673], ["O", "2c", 0.7862, 0.3037, 0.8657]]}}, "notes_on_the_results": {"notes": ["Through its 8 O, Gd1 shares faces with 2 Fe, edges with 2 Gd, 4 Fe and 2 Cm, and corners with 6 Gd and 2 Fe. Through its 8 O, Gd2 shares faces with 2 Fe, edges with 4 Gd and 4 Fe, and corners with 2 Gd, 2 Fe and 4 Cm. Through its 8 O, Gd3 shares faces with 2 Fe, edges with 2 Gd, 4 Fe and 2 Cm, and corners with 4 Gd, 2 Fe and 2 Cm. Through its 6 O, Fe1 shares faces with 2 Gd, edges with 2 Gd and 2 Cm, and corners with 2 Gd and 6 Fe (Fe–O–Fe 145 to 148°). Through its 6 O, Fe2 shares faces with 1 Gd and 1 Cm, edges with 4 Gd, and corners with 1 Gd, 6 Fe (Fe–O–Fe 146 to 148°) and 1 Cm. Through its 8 O, Cm shares faces with 2 Fe, edges with 4 Gd and 4 Fe, and corners with 6 Gd and 2 Fe.", "The formation energy is relative to ferromagnetic hcp Gd, Fe's fitted energy, antiferromagnetic distorted double hcp Cm and O₂'s fitted energy.", "The relaxed crystal is itself among the listed phases, one built by analogy with a form of Gd₃YFe₄O₁₂.", "The magnetic order is undecided, since the lowest states are too close to rank with confidence.", "Occupations of the d shells' natural orbitals, out of 1 for each spin, with U = 2.5 eV on Fe: Fe1, majority 1.00 × 3, 0.99 × 2 and minority 0.28, 0.27, 0.10 × 2, 0.09; Fe2, majority 1.00 × 3, 0.99 × 2 and minority 0.28, 0.27, 0.10, 0.09 × 2.", "The band gap runs from the top of the valence bands at the zone-boundary point k = (0, 0.5, 0.5) in the spin of the negative moments to the bottom of the conduction bands at the zone-boundary point k = (0.5, 0.5, 0) in the other. The least direct gap within one spin lies at the zone-boundary point k = (0.5, 0.5, 0). Here k is in the reciprocal axes of the conventional cell."]}, "run_times": {"relaxation_and_ground_state": ["r²SCAN+U single point, 73 runs (spin-polarised): from 73 s (20 atoms, 24 k-points, light settings) to 5.7 min (20 atoms, 36 k-points) on 4 vCPUs (Intel Xeon), summing to 2.9 h.", "r²SCAN+U single point, 13 runs (spin-polarised): from 17 s (40 atoms, 18 k-points, light settings) to 6.3 min (20 atoms, 168 k-points) on 16 vCPUs, summing to 18 min.", "r²SCAN+U relaxation, 4 runs (20 atoms, spin-polarised): from 73 s (36 k-points, 7 steps) to 56 min (180 k-points, 14 steps) on 16 vCPUs, summing to 60 min.", "r²SCAN+U search for the lowest filling of the orbitals (20 atoms, 12 k-points, spin-polarised, light settings): 4.5 min on 4 vCPUs (Intel Xeon).", "r²SCAN+U single point with band energies, 3 runs (20 atoms, spin-polarised): from 96 s (24 k-points, bands at 17 k-points) to 4.3 min (168 k-points, bands at 38 k-points) on 16 vCPUs (Intel Xeon), summing to 9.7 min.", "r²SCAN+U+SOC single point with band energies, 2 runs (20 atoms, 24 k-points): 12 min (bands at 17 k-points) and 16 min (with a search for the band edges over many further k-points) on 16 vCPUs.", "Together these used 42 vCPU-hours."]}}